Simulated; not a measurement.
{"formula": "AgC3O5N5", "space_group": "P2_1/c", "property": "point defect", "of": {"defect": "O vacancy", "site": ["O", "4e", 0.0969, 0.6635, 0.4681]}, "method": {"name": "HSE06 supercell at one k-point, with the atoms held where r²SCAN left them after a search in PBEsol, and corrected for its size", "program": "VASP 6.6.1, with our DFT code for the band gap and the permittivities, and pydefect 0.10.1 for the correction", "known_error": "Seven anion vacancies' levels were 0.5 eV from measured ones on average."}, "notes": ["Charges from +2 to −2 were calculated, in a supercell of 112 atoms whose images lie 10.2 Å apart. There, at one mean-value k-point, away from Γ, VASP relaxed ten defect structures with PBEsol, and then, with r²SCAN, the best at each charge that the defect held. A relaxation stops, often at its first step in the second functional, once it is predicted to gain under 4 meV more in the first or 8 meV in the second, and that gain is counted. One that runs out of steps may have up to 50 meV left. The size correction (after Kumagai and Oba) uses a static permittivity of 4.0 to 5.4 by axis. Of three sites it is on the one that is lowest at a charge of 0, by 0.07 and 1.78 eV in PBEsol. Its other charges were started only there, and on another site its levels may differ. Of the five sites that O has, only three were calculated.", "The remaining notes are on the crystal's structure and ground state.", "r²SCAN puts Cu's and Ag's filled d levels too high, so such a compound's gap is typically 0.8 to 1.5 eV too narrow, and can close."], "caution": "Some of these results are doubtful; see the notes after them.", "structure": {"cell": {"a": 10.09, "b": 5.091, "c": 14.322, "beta": 103.53}, "sites": [["Ag", "4e", 0.1285, 0.1582, 0.1314], ["C", "4e", 0.2149, 0.5266, 0.3564], ["C", "4e", 0.3201, 0.1505, 0.8413], ["C", "4e", 0.4531, 0.2052, 0.9017], ["O", "4e", 0.0546, 0.66, 0.7954], ["O", "4e", 0.0969, 0.6635, 0.4681], ["O", "4e", 0.1786, 0.6768, 0.2042], ["O", "4e", 0.2292, 0.1791, 0.9966], ["O", "4e", 0.4241, 0.0526, 0.2781], ["N", "4e", 0.1456, 0.6885, 0.2831], ["N", "4e", 0.1771, -0.008, 0.9428], ["N", "4e", 0.3056, 0.1994, 0.2656], ["N", "4e", 0.4714, 0.5977, 0.5139], ["N", "4e", 0.4882, 0.6112, 0.1387]], "relaxed_in": "r²SCAN", "starting_structure": "a measured one from the Crystallography Open Database"}, "values": {"host_band_gap_eV": 2.69, "stable_charges": [1, 0], "transition_levels": [{"charges": "+1/0", "above_valence_band_eV": 0.4, "below_conduction_band_eV": 2.29}]}, "ground_state": {"method": "r²SCAN", "program": "our DFT code", "energy_above_hull_meV_per_atom": 906, "magnetic_order": "none"}, "notes_on_the_results": {"notes": ["VASP then ran HSE06 on two of the defect's structures and on the perfect cell, with the atoms held. Those are the states that were stable in r²SCAN or might become so, and the hybrid hasn't tested any other charge. The valence-band top is the perfect cell's highest level, moved by r²SCAN's step from its k-point to the true top, and the gap of 2.7 eV is HSE06's by our DFT code.", "As the Fermi level rises through the gap, the defect's charge goes from +1 to 0. (+1/0) lies 0.40 eV above the valence-band top and 2.29 eV below the conduction-band bottom. No negative state was found to be stable in the gap.", "Counting from the valence-band top, the study from r²SCAN's energies, in the same gap, has (+1/0) at 0.73 eV.", "At a charge of 0, its nearest N (at first 1.25 Å away) moves about 0.05 Å inwards. At a charge of +1, with one unpaired electron and 73% of the atoms' spin on one O, one N and one Ag, its nearest N (at first 1.25 Å away) moves by under 0.05 Å on average.", "At a charge of +1, HSE06 leaves a force of 1.4 eV/Å, net of any in the perfect cell, on an atom, so that state might gain up to some tenths of an eV by relaxing.", "HSE06 often makes so wide a gap too narrow, by a few tenths of an eV or, in the widest, by over 2 eV, so levels may lie further from one edge or both than is given, and one just inside the true gap may be missed."]}, "run_times": {"this_property": ["Our DFT code, r²SCAN single point (56 atoms, 18 k-points): 10 s on 16 vCPUs (AMD EPYC).", "Our DFT code, HSE06 single point with band energies (56 atoms, 18 k-points, bands at 4 k-points): 7.4 min on 32 vCPUs (AMD EPYC).", "Our DFT code, r²SCAN single point with band energies (56 atoms, 30 k-points, bands at 4 k-points): 18 s on 16 vCPUs (AMD EPYC).", "Our DFT code, r²SCAN DFPT Γ-point phonons, permittivity and Born charges with their ground state (56 atoms, 36 k-points, further k-points of its own for the field's response): 6.7 min on 16 vCPUs (AMD EPYC).", "pydefect, finite-size charge corrections, 10 runs: 2 to 3 s each on 4 vCPUs (AMD EPYC), summing to 27 s.", "Its runs, timed or not, include those on the perfect crystal, and the semilocal search for the defect's structures."]}}